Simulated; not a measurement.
{"formula": "Zr10IrSb5", "space_group": "I422", "property": "Mössbauer parameters", "of": {"nucleus": "193Ir"}, "method": {"name": "r²SCAN", "program": "dft", "known_error": "These runs use's own PAW data, which differ from the ground state's."}, "notes": ["Spin–orbit coupling is left out, which can move the gradients at and beside Ir and Sb. In our tests it moved some heavy elements' by next to nothing, and Bi's in Bi₂Se₃ by over half."], "values": {"sites": {"Ir": {"isomer_shift_mm_per_s": 1.4, "quadrupole_splitting_mm_per_s": 3.07, "Vzz_1e21_V_per_m2": 19.9, "asymmetry": 0, "Vzz_axis": "along c (towards a neighbouring Sb)"}}}, "structure": {"cell": {"a": 11.157, "c": 5.596}, "sites": [["Zr", "4c", 0, 0.5, 0], ["Zr", "16k", 0.0766, 0.2158, 0.2458], ["Ir", "2a", 0, 0, 0], ["Sb", "2b", 0, 0, 0.5], ["Sb", "8j", 0.1632, 0.6632, 0.25]], "relaxed_in": "r²SCAN", "starting_structure": "a calculated one, made by putting other elements into a structure from the Materials Project or the Crystallography Open Database and relaxing it with the learned potential PET-OMat"}, "ground_state": {"method": "r²SCAN", "program": "dft", "energy_above_hull_meV_per_atom": 13, "magnetic_order": "none"}, "notes_on_the_results": {"notes": ["The parameters are for atoms at rest. Velocities are for the γ ray of 73 keV. The splitting has the sign of eQVzz, for the ground level's tabulated quadrupole moment Q of +751 mb (Stone, IAEA, INDC(NDS)-0833, 2021).", "By Löwdin's projections in the DFT code, Ir's d orbitals hold 7.94 electrons, and dxy + dx²−y² − (dxz + dyz)/2 − dz² is +0.03, with z along the axis of Vzz. These counts move charge from anions to cations, so they compare only between sites with like neighbours, and to about 0.03 electron. A positive imbalance makes Vzz more positive, but uneven p orbitals, which aren't counted, often outweigh it.", "The isomer shift is against Ir metal, from the density at the nucleus by a straight line that is fitted to the measured shifts of 7 sites. So few sites make the known error itself unsure, and five of them are complex ions, which we calculated in salts of our own choice."]}, "run_times": {"this_property": ["r²SCAN single point with electric field gradients (16 atoms, 648 k-points): 5.6 min on 4 vCPUs (Intel Xeon).", "r²SCAN single point with electric field gradients on a coarser k-mesh as a check (16 atoms, 320 k-points): 74 s on 4 vCPUs (Intel Xeon).", "r²SCAN single point (16 atoms, 320 k-points): 27 s on 16 vCPUs (AMD EPYC).", "Together these used 34 vCPU-minutes."]}}